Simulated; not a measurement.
{"material": "amorphous Ge₄₄S₅₆", "nominal_atomic_percent": {"Ge": 44.0, "S": 56.0}, "how_its_cells_were_made": "A learned potential (a NEP) cooled 6 melts of about 100 atoms (starting temperature 1200 K) at 0.7 K/ps, under 0.3 GPa, and another, PET-MAD, annealed them. VASP, in r²SCAN+rVV10 without spin, then relaxed each glass's atoms and volume at 0 K. The melts were cooled under a load, which was chosen to bring six trial glasses near their measured densities. So fast a quench leaves more disorder than a real glass has, and the composition may really crystallise or unmix.", "cell": "Number 5 of 6. One cell's values scatter about the glass's.", "atoms_in_the_cell": {"Ge": 44, "S": 56}, "structure": {"method": "A learned potential's quench, last relaxed in r²SCAN+rVV10 by our DFT code.", "cubic_cell_side_angstrom": 13.597, "positions_angstrom": {"Ge": [[10.9, 1.44, 13.51], [11.83, 11.85, 11.1], [4.63, 3.67, 7.96], [12.78, 10.43, 7.88], [5.63, 12.27, 10.87], [9.5, 3.38, 2.72], [11.01, 4.23, 11.29], [2.28, 12.63, 0.63], [11.27, 4.11, 5.62], [12.3, 6.87, 9.1], [1.29, 4.89, 9.75], [1.44, 12.48, 5.69], [2.73, 11.09, 8.54], [11.51, 10.2, 5.54], [3.65, 1.98, 10.24], [7.6, 7.76, 12.16], [2.25, 9.46, 1.98], [11.31, 13.55, 7.53], [12.85, 5.07, 0.14], [9.3, 12.47, 2.35], [7.76, 9.22, 2.02], [7.6, 7.97, 8.71], [0.55, 8.49, 4.9], [3.85, 4.38, 3.6], [10.57, 10.24, 13.57], [7.74, 13.24, 8.32], [6.65, 10.82, 7.08], [4.8, 9.51, 0.23], [1.74, 7.58, 6.96], [4.8, 12.05, 0.98], [7.83, 4.98, 6.66], [0.05, 2.74, 2.9], [4.13, 7.4, 5.91], [4.55, 6.12, 8.06], [8.89, 4.75, 0.08], [0.07, 1.04, 9.27], [8.74, 1.1, 5.02], [2.28, 2.35, 0.11], [6.59, 2.38, 4.05], [7.68, 8.2, 5.23], [1.92, 8.29, 10.86], [0.21, 10.42, 12.11], [11.81, 6.4, 3.17], [3.61, 0.99, 3.12]], "S": [[6.55, 6.31, 5.11], [0.34, 5.85, 7.61], [9.09, 8.42, 0.32], [5.85, 8.2, 1.87], [13.19, 4.68, 4.23], [10.61, 5.98, 12.61], [12.95, 3.44, 11.99], [0.19, 6.69, 11.1], [2.96, 3.43, 11.88], [0.56, 12.28, 8.21], [12.68, 1.77, 7.34], [12.17, 8.96, 12.83], [11.47, 0.27, 9.99], [2.06, 13.02, 2.95], [1.05, 9.11, 8.59], [9.16, 8.57, 3.61], [5.97, 9.18, 11.88], [3.42, 13.45, 10.46], [6.37, 10.01, 5.04], [9.22, 12.51, 4.57], [9.79, 11.76, 12.19], [9.02, 0.84, 1.4], [3.33, 6.26, 9.97], [11.05, 11.12, 1.97], [7.02, 5.71, 12.59], [7.54, 0.09, 10.4], [5.79, 9.26, 8.47], [6.29, 3.11, 6.45], [5.55, 0.33, 3.99], [7.52, 11.35, 1.55], [0.04, 10.73, 4.53], [3.02, 5.38, 5.44], [0.64, 11.0, 0.74], [11.99, 7.78, 5.28], [2.97, 8.17, 0.15], [5.77, 12.84, 7.3], [3.12, 11.02, 6.27], [4.2, 1.75, 1.1], [5.64, 2.85, 9.79], [5.97, 13.09, 12.96], [9.36, 2.87, 12.11], [1.4, 4.01, 1.33], [8.7, 11.26, 7.8], [11.53, 3.32, 1.42], [0.87, 0.68, 13.43], [9.1, 1.22, 7.34], [1.03, 7.69, 2.87], [11.06, 4.75, 9.18], [2.68, 2.61, 8.24], [11.36, 10.26, 9.55], [8.96, 8.2, 10.44], [6.8, 5.87, 8.82], [9.05, 8.07, 7.01], [9.85, 5.34, 4.08], [10.75, 2.02, 4.43], [2.69, 2.54, 4.4]]}}, "density": {"method": "The volume that VASP's r²SCAN+rVV10 gave after the learned potential's quench.", "known_error": "It was about 4% under the measured density in 32 chalcogenide glasses and films.", "g_per_cm3": 3.3}, "thermal_conductivity": {"method": "Calculated by the harmonic theory of Allen and Feldman, in r²SCAN+rVV10 without spin, by our plane-wave PAW DFT code. That relaxed the cell's atoms again at its volume, to 0.003 eV/Å, and found its force constants by perturbation theory, at 300 eV and Γ. They were interpolated to 4×4×4 wavevectors, with the long-ranged forces of the Born charges. A mode's diffusivity sums its couplings to the others by the heat flux, and we gave that sum's delta function a Gaussian's standard deviation of 0.56 meV, which is four spacings of the lower half of the modes. The modes have Bose–Einstein statistics, and the structure is frozen at every temperature. Anharmonicity, the long free paths of sound waves, any electrons' heat and a film's interfaces are left out.", "known_error": "It usually reads low, and it failed its check on changes. For about 35 chalcogenide glasses and films at room temperature, it gave a median of about 0.75 of the measured value, and 0.6 to 1.15 for eight in ten. Most bulk selenides read about 0.7, as did Ge₂Sb₂Te₅, the best-measured film, while one laboratory's films and two Te-rich glasses mostly read high. It followed the changes among bulk Ge–Ga–Se glasses, but among like tellurides it did worse than assuming none. Other temperatures are unchecked, and many such glasses soften or crystallise below 600 K.", "at_300_k_w_per_m_k": 0.235, "along_x_y_and_z_at_300_k_w_per_m_k": [0.217, 0.217, 0.273], "by_temperature_w_per_m_k": {"100 K": 0.189, "150 K": 0.212, "200 K": 0.224, "250 K": 0.231, "300 K": 0.235, "400 K": 0.24, "500 K": 0.242, "600 K": 0.243}}, "dielectric_response": {"method": "Perturbation theory in r²SCAN+rVV10 by our DFT code, on one shifted k-point, with the ions' part from the harmonic modes at Γ. One soft mode can dominate that part in a cell.", "known_error": "These weren't checked against measurements, and defect levels in a quenched cell's gap can inflate them. In 99 chalcogenide cells the electronic constant was a median 6% above that of a method in VASP, and the static one 9%.", "electronic_dielectric_constant": 7.13, "static_dielectric_constant": 14.8, "mean_born_charges_e": {"Ge": 2.36, "S": -1.86}}, "run_times": ["r²SCAN+rVV10 relaxation, perturbation theory with a field and Allen–Feldman sums in our DFT code (100 atoms): 530 s on 16 vCPUs (AMD EPYC)."]}